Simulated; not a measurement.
{"formula": "Cs3Nb5O14", "space_group": "P31m", "property": "spin–orbit splittings at the band edges", "method": {"name": "r²SCAN with spin–orbit coupling", "program": "dft", "known_error": "In our tests on 11 semiconductors with no atom heavier than tellurium, r²SCAN's split-off energies were typically 5% under the measured ones (in Carrier and Wei, arXiv:cond-mat/0403409), while its gaps are usually too narrow, and its spin splittings have had only one test against measurement (Sakano et al., arXiv:1205.3005)."}, "notes": ["The bands, and so the gap, were made self-consistent with spin–orbit coupling, with no atom moved.", "The remaining notes are on the crystal's structure and ground state.", "In a wide-gap oxide of Ti, V, Nb, Ta, Mo or W, the gap in r²SCAN is typically 0 to 15% below the measured edge of absorption, by our tests."], "structure": {"cell": {"a": 9.326, "c": 5.644}, "sites": [["Cs", "3c", 0.3807, 0, 0], ["Nb", "2b", "1/3", "2/3", 0.4864], ["Nb", "3c", 0.7704, 0, 0.5029], ["O", "2b", "1/3", "2/3", 0.7988], ["O", "3c", 0.1689, 0, 0.4458], ["O", "3c", 0.7447, 0, 0.8082], ["O", "6d", 0.1674, 0.7089, 0.3798]], "relaxed_in": "r²SCAN", "starting_structure": "a guess, made by putting other elements into a known structure and scaling its cell"}, "values": {"r²SCAN_gap_without_the_coupling_eV": 4.14, "r²SCAN_gap_with_the_coupling_eV": 4.11, "valence_top_at": "L", "conduction_bottom_at": "Γ", "valence_spin_splitting_meV": 0, "valence_spin_splitting_coefficient_α_eV_Å": "under 0.05", "conduction_spin_splitting_meV": 0, "conduction_spin_splitting_coefficient_α_eV_Å": "under 0.05"}, "ground_state": {"method": "r²SCAN", "program": "dft", "energy_above_hull_meV_per_atom": 68, "magnetic_order": "none"}, "notes_on_the_results": {"notes": ["Without the coupling, neither edge is a threefold level that lies clear of the other bands, so no split-off energy is given.", "Spins at the valence edge: the band's two branches lie within 1 meV of each other. Near L they have no splitting that is linear in k, or one with a coefficient under 0.05 eV Å. The fit gives about 0.033, which is too small to be resolved here.", "Spins at the conduction edge: the band's two branches lie within 1 meV of each other. Near Γ they have no splitting that is linear in k, or one with a coefficient under 0.05 eV Å. The fit gives about 0.007, which is too small to be resolved here."]}, "run_times": {"this_property": ["r²SCAN+SOC single point with band energies (22 atoms, 36 k-points, with a search for the band edges over many further k-points): 1.9 min on 16 vCPUs (Intel Xeon)."]}}